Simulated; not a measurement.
{"formula": "Co2P", "space_group": "Pm", "property": "Bader charges", "method": {"name": "r²SCAN, with Bader's analysis of the density", "program": "our DFT code", "known_error": "In our tests on over 100 crystals, our DFT code's and VASP's mean charges of an element differed by 0.01 e in the median, and by about 0.3 e at most, in perchlorates, where our DFT code's match a calculation with all the electrons."}, "notes": ["Sites are numbered by element in the order of the structure's list, and are given only where an element's atoms differ by 0.05 e or more.", "A Bader charge is not an oxidation state: in a salt it's usually smaller, and in an alloy it also counts how the atoms share the space.", "Our own script averages the atoms' charges, and gives any maximum of the density on a bond between two like atoms of a non-metal or metalloid to those atoms.", "Electrons between the atoms, as in an electride, count as an atom's unless the density has a maximum there.", "The remaining notes are on the crystal's structure and ground state.", "The crystal's structure is within 0.1 Å of space group P-6.", "r²SCAN puts the magnetic metals Cr, Fe and Co too low in energy beside many of their compounds, so one that has been made can seem unstable, most of all where that element is among its competing phases.", "A non-collinear magnetic order, of which none was calculated, may be lower.", "r²SCAN can give a metal moments that are too large, or that the real one lacks, and can choose the wrong order."], "caution": "The crystal's structure or ground state is in some doubt; see the notes after the results.", "values": {"mean_charges_e": {"Co": 0.25, "P": -0.51}, "charges_of_unlike_sites_e": {"Co1": 0.09, "Co2": 0.09, "Co3": 0.09, "Co4": 0.41, "Co5": 0.41, "Co6": 0.42, "P1": -0.51, "P2": -0.47, "P3": -0.54}, "mean_basin_volumes_Å3": {"Co": 9.6, "P": 12.5}}, "structure": {"cell": {"a": 5.678, "b": 3.4, "c": 5.69, "beta": 119.65}, "sites": [["Co", "1a", 0, 0, 0], ["Co", "1a", 0.252, 0, 0.5182], ["Co", "1a", 0.5178, 0, 0.273], ["Co", "1b", 0.2833, 0.5, 0.8777], ["Co", "1b", 0.6391, 0.5, 0.6684], ["Co", "1b", 0.846, 0.5, 0.2411], ["P", "1a", 0.5895, 0, 0.9301], ["P", "1a", 0.9233, 0, 0.597], ["P", "1b", 0.2536, 0.5, 0.2601]], "relaxed_in": "r²SCAN", "starting_structure": "a calculated one from the Materials Project"}, "ground_state": {"method": "r²SCAN", "program": "our DFT code", "energy_above_hull_meV_per_atom": 59, "magnetic_order": "antiferromagnetic"}, "notes_on_the_results": {"notes": ["The remaining notes are on the crystal's structure and ground state.", "The crystal's relaxation began in space group P-62m with 9 atoms in the primitive cell, and didn't keep that symmetry.", "The crystal lies 59 meV per atom above another structure of this formula, one built by analogy with a form of Rh₂P, in space group Fm-3m.", "Another structure of this formula, a measured one (COD 9009202) in space group Pnma, lies 9 meV per atom below the crystal.", "The ground state's bands, in r²SCAN, touch or overlap only slightly, and that functional can close a real gap."]}, "run_times": {"this_property": ["Our DFT code, r²SCAN single point with Bader charges (18 atoms, 750 k-points, spin-polarised): 5.5 min on 16 vCPUs (AMD EPYC)."]}}